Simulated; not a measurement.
{"formula": "LiCaSnN", "space_group": "I4mm", "property": "orbital make-up of the electronic states", "method": {"name": "r²SCAN, with Löwdin's projections of the states", "program": "our DFT code", "known_error": "In our tests on 61 crystals, our DFT code and VASP agreed within 0.05 eV on a centre and 1 point on a share nine times in ten, but another choice of orbitals often changes a share by 10 to 60% of itself, and typically moves a centre by 0.1 eV, or by 0.3 for an early metal's d and 0.7 for a metal's p."}, "notes": ["Our DFT code projects the states on free atoms' orbitals, made orthogonal by Löwdin's method, and our own script averages over energy, so counts and shares are approximate.", "A shell's centre is the mean energy of the middle 80% of its filled states, over all its element's atoms, and its marks are the means around their 10% and 90% points. Its count includes its share of the bonds, so a formally empty shell has one too.", "What a shell has below the lowest energy that is counted, as in the 2s bands of N, O and F, is left out, so its count can be short.", "Energies are from the Fermi level, and states are counted down to −12 eV, or −17 for Sn 5s. A shell may have gaps between its marks, so its centre is a mean and needn't be a level. Weight in a distant band can pull a mark far out, and the centre too.", "Densities of states are of both spins, and are converged to about 5%, except beside narrow peaks and in dips. Those at the Fermi level are averaged over about 0.1 eV, so beside a steep edge they take in its tail.", "The rest of the states lies in shells that aren't named, such as most elements' outer s, or in no orbital, as between the atoms. Most metals' empty p shells aren't projected on, so their neighbours' counts and shares take in part of that weight.", "The empty d shell of Ca is projected on for the shares, and not for the counts.", "The d shell of Ca is wide enough to take in part of the neighbours' states, so its weight at the Fermi level can be too high.", "These states are calculated without spin–orbit coupling, which would split Sn 5p."], "structure": {"cell": {"a": 3.56, "c": 11.003}, "sites": [["Li", "2a", 0, 0, 0], ["Ca", "2a", 0, 0, 0.3292], ["Sn", "2a", 0, 0, 0.6357], ["N", "2a", 0, 0, 0.8255]], "relaxed_in": "r²SCAN", "starting_structure": "a calculated one from the Alexandria database"}, "values": {"filled_shells": {"Sn 5s": {"electrons_per_atom": 1.5, "centre_eV": -7.24, "lower_mark_eV": -10.8, "upper_mark_eV": -3.4}, "Sn 5p": {"electrons_per_atom": 2.7, "centre_eV": -2.77, "lower_mark_eV": -5.3, "upper_mark_eV": -0.7}, "N 2p": {"electrons_per_atom": 4.6, "centre_eV": -2.72, "lower_mark_eV": -4.7, "upper_mark_eV": -1.5}}, "states_at_the_fermi_level_per_eV_per_atom": 0.22, "mean_states_per_eV_per_atom_in_ranges_from_the_fermi_level": {"−1.5 to 0 eV": 0.2, "−0.3 to 0 eV": 0.2, "0 to 0.3 eV": 0.21, "0 to 1.5 eV": 0.19}, "shares_at_the_fermi_level_percent": {"Sn 5p": 47, "N 2p": 19, "Ca 3d": 16, "Sn 5s": 5, "the rest": 14}, "states_at_the_fermi_level_per_eV_per_atom_of_its_element": {"Ca 3d": 0.14, "Sn 5s": 0.041, "Sn 5p": 0.41, "N 2p": 0.17}}, "ground_state": {"method": "r²SCAN", "program": "our DFT code", "energy_above_hull_meV_per_atom": 0, "magnetic_order": "none"}, "notes_on_the_results": {"notes": ["Within 1.5 eV of the Fermi level the density of states, per eV and atom and averaged over about 0.1 eV, is highest (0.39) at the lower end of that range. Within 1.5 eV of the Fermi level it is lowest (0.15) at +0.65 eV."]}, "run_times": {"this_property": ["Our DFT code, r²SCAN single point with density of states, 2 runs (4 atoms, 11×11×11 k-mesh, 19×19×19 k-mesh for the density of states): 44 to 45 s each on 4 vCPUs (Intel Xeon).", "Of these, the runs added for the analysis of the shells (methods run: r²SCAN) used 2.9 vCPU-minutes.", "Of these, the runs added for the analysis of the Fermi level (methods run: r²SCAN) used 3.0 vCPU-minutes.", "A calculation may also rest on runs that weren't added for it."]}}